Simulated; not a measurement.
{"formula": "BaAlCl5", "space_group": "C2/c", "property": "electric field gradients and quadrupole couplings", "method": {"name": "r²SCAN+rVV10", "program": "dft", "known_error": "In our tests on 74 crystals, 83 quadrupole couplings of various elements lay typically 10% from the measured ones, and within 25% four times in five, though small ones can be far off."}, "notes": ["The gradients are for atoms at rest. Vzz is the tensor's principal value of largest size. A coupling is the size of eQVzz/h, for the isotope's tabulated quadrupole moment Q (Stone, IAEA, INDC(NDS)-0833, 2021). A site's number counts its element's sites in the structure's order.", "The remaining notes are on the crystal's structure and ground state.", "The gap of a halide in r²SCAN+rVV10 is typically 25 to 35% too narrow, by our tests."], "structure": {"cell": {"a": 10.605, "b": 9.38, "c": 11.152, "beta": 118.19}, "sites": [["Ba", "4c", 0.25, 0.25, 0], ["Al", "4e", 0, 0.1918, 0.25], ["Cl", "4e", 0, 0.6624, 0.25], ["Cl", "8f", 0.1386, 0.3246, 0.2074], ["Cl", "8f", 0.1262, 0.0652, 0.4279]], "relaxed_in": "r²SCAN+rVV10", "starting_structure": "a calculated one from the Alexandria database"}, "values": {"sites": {"Ba": {"Vzz_1e21_V_per_m2": -17.0, "asymmetry": 0.32, "isotope": "137Ba", "quadrupole_coupling_size_MHz": 97.2, "highest_NQR_line_MHz": 49.4}, "Al": {"Vzz_1e21_V_per_m2": -0.24, "asymmetry": 0.38, "isotope": "27Al", "quadrupole_coupling_size_MHz": 0.847, "highest_NQR_line_MHz": 0.247}, "Cl1": {"Vzz_1e21_V_per_m2": 2.04, "asymmetry": 0.02, "Vzz_axis": "at 17° to its shortest bond (to Ba)", "isotope": "35Cl", "quadrupole_coupling_size_MHz": 4.03, "highest_NQR_line_MHz": 2.02}, "Cl2": {"Vzz_1e21_V_per_m2": 12.3, "asymmetry": 0.21, "Vzz_axis": "towards a neighbouring Al", "isotope": "35Cl", "quadrupole_coupling_size_MHz": 24.3, "highest_NQR_line_MHz": 12.2}, "Cl3": {"Vzz_1e21_V_per_m2": 12.4, "asymmetry": 0.09, "Vzz_axis": "towards a neighbouring Al", "isotope": "35Cl", "quadrupole_coupling_size_MHz": 24.5, "highest_NQR_line_MHz": 12.3}}}, "ground_state": {"method": "r²SCAN+rVV10", "program": "dft", "energy_above_hull_meV_per_atom": 119, "magnetic_order": "none"}, "notes_on_the_results": {"notes": ["By Löwdin's projections, Cl1's p orbital along the axis of Vzz holds 1.80 electrons, and the two across it 1.88 each on average; Cl2's p orbital along the axis of Vzz holds 1.68 electrons, and the two across it 1.89 each on average; Cl3's p orbital along the axis of Vzz holds 1.68 electrons, and the two across it 1.90 each on average. These counts move charge from anions to cations, so they compare only between sites with like neighbours, and to about 0.03 electron. In our tests such counts followed large changes of a gradient, but not always those of about 10%."]}, "run_times": {"this_property": ["r²SCAN+rVV10 single point with electric field gradients (14 atoms, 98 k-points): 13 s on 16 vCPUs (Intel Xeon).", "r²SCAN+rVV10 single point (14 atoms, 98 k-points): 20 s on 16 vCPUs (Intel Xeon).", "Together these used 8.8 vCPU-minutes."]}}